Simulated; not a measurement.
{"formula": "Ti6PdBi2", "space_group": "P-62m", "property": "magnetic ground state among collinear orders", "method": {"name": "r²SCAN", "program": "dft", "known_error": "On metals with no moment on V to Ni or in an f shell in our tests, it told rightly whether a magnet has a net moment or is an antiferromagnet in 4 of 7, gave moments to 7 of 18 that have no magnetic order, and made weak magnets' moments several times too large. Its competing phases and elements may have used any of our builds. Put on one zero, their energies agreed within 0.13 meV per atom in nine of ten, but about one magnetic run in fifty ended in another state."}, "notes": ["The moments are spins alone, and a site's is that within a sphere whose radius is about 0.4 of its atom's shortest bond.", "A label such as Ti1 counts that element's sites, in the structure's order.", "The values with spin–orbit coupling rest on a further run, with no atom moved and the spins started along c. All the others leave it out."], "caution": "Some of these results are doubtful; see the notes after them.", "structure": {"cell": {"a": 7.453, "c": 3.554}, "sites": [["Ti", "3f", 0.3906, 0, 0], ["Ti", "3g", 0.7549, 0, 0.5], ["Pd", "1a", 0, 0, 0], ["Bi", "2d", "1/3", "2/3", 0.5]], "relaxed_in": "r²SCAN", "starting_structure": "a calculated one from the Open Quantum Materials Database"}, "values": {"magnetic_order": "antiferromagnetic", "kind_of_order_is_decided_in_this_method": true, "net_moment_μB_per_formula_unit": 0.0, "site_moments_μB": {"Ti1": [0.76, -0.76, 0.27, -0.27], "Pd": [0.06, -0.06]}, "with_spin_orbit": {"sizes_of_spin_moments_μB": {"Ti": {"from": 0.0, "to": 0.77}}}, "without_it_on_the_same_k_points": {"sizes_of_spin_moments_μB": {"Ti": {"from": 0.0, "to": 0.75}}}, "list_of_orders": [{"order": "the ground state's order (spins opposed in all of the Ti1–Ti1 pairs at 3.53 Å and 2/3 at 3.98 Å)", "energy_meV_per_magnetic_atom": -13.6}, {"order": "spins opposed in all of the Ti1–Ti1 pairs at 3.53 Å and none at 3.98 Å (0.3 μB on Ti)", "energy_meV_per_magnetic_atom": -2.2}, {"order": "no moments", "energy_meV_per_magnetic_atom": 0}]}, "ground_state": {"method": "r²SCAN", "program": "dft", "energy_above_hull_meV_per_atom": 82}, "notes_on_the_results": {"notes": ["By their coarse meshes of k-points, the list's energies can be several meV off.", "Spins are opposed in all of the Ti1–Ti1 pairs at 3.55 Å and in all at 3.98 Å. Only some starts reach its moments, and DFT often gives such a metal moments that the real one lacks, so this one's may not be real.", "This is the lowest state found from ten collinear starts. The list's distances and energies, per magnetic atom, are from rougher runs with fewer k-points, on the structure relaxed from parallel spins. With the two compared states relaxed and with the full k-points, this state lies 17.5 meV per magnetic atom below the state without moments. The atoms that count as magnetic here are 1/3 of the Ti.", "In its magnetic order, a distortion strains the crystal by up to 0.6% and shifts atoms by up to 0.02 Å, which is averaged out in the structure that is given."]}}